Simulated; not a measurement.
{"reaction": "HfCp(OtBu)3 → HfCp(OH)(OtBu)2 + Me2C=CH2", "what": "Loss of an alkene from OtBu in tris(tert-butoxo)(cyclopentadienyl)hafnium, in the gas", "ligands": {"Cp": "cyclopentadienyl", "OtBu": "tert-butoxo", "OH": "hydroxo"}, "about": "Each species is calculated as one uncharged molecule in vacuum, in its lowest form found, whatever its form in a real solid, liquid or vapour. Molecules are chosen to fill series, and some have never been made.", "series": ["Loss of an alkene from OtBu in MCp(OtBu)3, in the gas", "Loss of an alkene from OtBu in Hf(OtBu)3Z, in the gas"], "method": {"program": "The DFT code, in Gaussian basis sets, with all electrons and scalar relativity (X2C).", "structures": "Shapes, conformers and spins were searched with the learned potential OrbMol-v2. The lowest few of each spin were then relaxed in PBE0-D3(BJ), which also gave the harmonic vibrations. That used x2c-TZVPPall on C and H, and the energies' basis on other atoms.", "energies": "Single points on those structures, each with a search for lower electronic states, in x2c-TZVPPall (quadruple zeta from K on) with added diffuse functions, and with no counterpoise correction. Open shells are unrestricted, and so is a singlet where that lowers it. Each species has the spin that is lowest in ωB97M-V, which is the main method. ωB97M(2) is a double hybrid.", "thermal_terms": "An ideal gas at 1 bar, of rigid rotors with PBE0-D3(BJ)'s unscaled harmonic vibrations. The entropy of modes under about 100 cm⁻¹ is damped by Grimme's formula. Only one conformer counts, so entropies and free energies of floppy molecules are rough. All the methods share these terms, and the spin–orbit shift.", "charges_and_bond_orders": "Intrinsic charges and spin populations come from the DFT code's own form of intrinsic atomic orbitals, and bond orders are Wiberg–Mayer indices in similar orbitals.", "spin_orbit_coupling": "Its shift is that of self-consistent two-component PBE0, in a triple-zeta basis with spin–orbit core potentials on heavy atoms. A light degenerate radical has its first-order lowering instead, and a free F, Cl or Br atom has its hydride's shift plus that lowering (an atom's from the DFT code's built-in PBE atom)."}, "check_against_measurements": "This kind of step is unchecked, as the check had no such case. On 16 measured enthalpies of reductive elimination (of H2, CH4, SiH4 or a halogen, mostly from groups 13 and 14), ωB97M-V is off by a mean of 11 kJ/mol (3.7%), and passes the marks that were set beforehand.", "check_of_the_search": "Of 139 random reactions that were searched again, with 2.5 times the effort and other random starts, 0 of 263 species and 2 of 32 saddles came out over 4 kJ/mol lower. The largest fall in a barrier was 41 kJ/mol (13%). The reaction enthalpies moved by a mean of 0.1 kJ/mol (0.04%). That leaves out 1 whose repeat hadn't ended.", "products_less_reactants": {"enthalpy_at_298_K_kJ_per_mol": {"ωB97M-V": 74.4, "PBE0-D3(BJ)": 78.7, "r²SCAN-D4": 74.0, "ωB97M(2)": 79.0}, "agreement": "The 4 values agree on its sign. They span 5 kJ/mol, or 7% of ωB97M-V's.", "its_parts_kJ_per_mol": {"ωB97M-V electronic energy": 84.8, "spin–orbit shift": 0.0, "PBE0-D3(BJ) zero-point energy": -12.4, "heating to 298 K": 2.0}, "PBE0-D3(BJ)_entropy_at_298_K_J_per_mol_K": 186, "ωB97M-V_Gibbs_energy_at_1_bar_kJ_per_mol": {"298 K": 19, "500 K": -22, "700 K": -63}, "D3(BJ)_dispersion's_part_of_PBE0's_value_kJ_per_mol": 19.2}, "barrier": {"path": "One step, in the reactant's spin, in which a hydrogen moves from the alkyl group's second carbon to the ligand's donor atom, whose bond to that group breaks. No other mechanism was searched, and one may be faster.", "search": "It's the lowest found in 48 tries with the learned potential OrbMol-v2, refined in PBE0-D3(BJ). Only the potential's own saddle, which lies close by, was followed downhill to both sides.", "check_against_measurements": "This kind of step is unchecked, as the check had no such case. A check on 9 measured activation energies (of β-hydride elimination from alkyls of B, Al and Ga, and of the decay of SiH4, Si2H6 and GeH4) missed its marks, as only 5 gave a saddle in PBE0. With ωB97M-V added for such saddles, 9 of the same cases give one, and ωB97M-V is off by a mean of 10 kJ/mol (6.3%), and most on Si2H6, whose saddle lies under its products. Its changes between like molecules are 83% off, and too few are clear for a verdict.", "from_the_separate_reactants_to_the_saddle_without_tunnelling": {"enthalpy_at_298_K_kJ_per_mol": {"ωB97M-V": 248.2, "PBE0-D3(BJ)": 242.2, "r²SCAN-D4": 222.8, "ωB97M(2)": 247.5}, "agreement": "The 4 values agree on its sign. They span 25 kJ/mol, or 10% of ωB97M-V's.", "its_parts_kJ_per_mol": {"ωB97M-V electronic energy": 267.2, "spin–orbit shift": -0.2, "PBE0-D3(BJ) zero-point energy": -18.7, "heating to 298 K": -0.2}, "PBE0-D3(BJ)_entropy_at_298_K_J_per_mol_K": -15, "ωB97M-V_Gibbs_energy_at_1_bar_kJ_per_mol": {"298 K": 253, "500 K": 255, "700 K": 258}, "D3(BJ)_dispersion's_part_of_PBE0's_value_kJ_per_mol": -7.9}, "saddle_in_PBE0-D3(BJ)": {"imaginary_wavenumber_cm⁻¹": 1563, "breaking": [{"bond": "C–H", "length_Å": 1.261, "order": 0.5}, {"bond": "O–C", "length_Å": 2.141, "order": 0.27}], "forming": [{"bond": "O–H", "length_Å": 1.403, "order": 0.27}], "moving_hydrogen's_intrinsic_charge_e": 0.33, "centre's_intrinsic_charge_e": 1.45, "atoms_Å": "Hf 0.000 0.000 0.000; C -1.484 -1.957 0.641; C -1.100 -2.191 -0.694; C -1.689 -1.194 -1.502; C -2.438 -0.344 -0.663; C -2.305 -0.809 0.662; H -1.173 -2.526 1.503; H -0.454 -2.985 -1.037; H -1.568 -1.090 -2.570; H -2.998 0.524 -0.975; H -2.741 -0.360 1.542; C 1.759 -1.425 -3.271; C 2.461 -0.934 -2.009; C 3.451 0.171 -2.358; C 3.179 -2.089 -1.321; O 1.513 -0.409 -1.132; H 2.474 -1.830 -3.990; H 1.222 -0.601 -3.745; H 1.039 -2.206 -3.024; H 3.939 0.536 -1.452; H 2.929 1.008 -2.825; H 4.220 -0.186 -3.046; H 3.655 -1.739 -0.404; H 3.944 -2.524 -1.967; H 2.464 -2.870 -1.056; C -0.616 2.468 -2.582; C -0.390 2.996 -1.169; C 0.877 3.844 -1.134; C -1.589 3.817 -0.713; O -0.223 1.923 -0.283; H -1.522 1.860 -2.619; H -0.722 3.284 -3.299; H 0.228 1.846 -2.887; H 1.056 4.214 -0.123; H 0.800 4.702 -1.805; H 1.736 3.242 -1.439; H -1.430 4.180 0.304; H -1.755 4.676 -1.366; H -2.489 3.200 -0.716; C 1.001 2.469 2.856; C 1.989 1.378 2.697; C 2.980 1.498 1.601; C 2.175 0.421 3.723; O 0.669 -0.036 1.780; H 0.228 2.203 3.575; H 1.541 3.344 3.239; H 0.547 2.732 1.901; H 3.437 0.537 1.375; H 3.768 2.177 1.951; H 2.542 1.919 0.698; H 1.367 -0.205 2.985; H 3.122 -0.107 3.750; H 1.705 0.617 4.680"}}, "rates": {"method": "Transition-state theory for this one path, with no tunnelling or recrossing. It's capped where the step or its reverse would outrun the collisions of hard spheres 5 Å across. It's the forward rate alone, in the high-pressure limit, so a small molecule at a reactor's pressure can be far slower, and a surface far faster. The rates aren't checked against measurements, and an error of 10 kJ/mol changes one 8-fold at 300 °C. The methods share their entropies, whose error can be tenfold too, and isn't in the spread.", "200 °C": {"log10_of_the_rate_per_s": {"ωB97M-V": -15.2, "PBE0-D3(BJ)": -14.5, "r²SCAN-D4": -12.4, "ωB97M(2)": -15.1}, "spread_across_methods_in_powers_of_ten": 2.8, "in_ωB97M-V": {"set_by": "the saddle", "ΔH_kJ_per_mol": 249, "log10_of_the_prefactor_of_exp(−ΔH/RT)_per_s": 12.3}}, "300 °C": {"log10_of_the_rate_per_s": {"ωB97M-V": -10.3, "PBE0-D3(BJ)": -9.7, "r²SCAN-D4": -8.0, "ωB97M(2)": -10.2}, "spread_across_methods_in_powers_of_ten": 2.3, "in_ωB97M-V": {"set_by": "the saddle", "ΔH_kJ_per_mol": 249, "log10_of_the_prefactor_of_exp(−ΔH/RT)_per_s": 12.4}}, "400 °C": {"log10_of_the_rate_per_s": {"ωB97M-V": -6.8, "PBE0-D3(BJ)": -6.4, "r²SCAN-D4": -4.9, "ωB97M(2)": -6.8}, "spread_across_methods_in_powers_of_ten": 2.0, "in_ωB97M-V": {"set_by": "the saddle", "ΔH_kJ_per_mol": 249, "log10_of_the_prefactor_of_exp(−ΔH/RT)_per_s": 12.5}}}, "species": [{"species": "HfCp(OtBu)3", "name": "tris(tert-butoxo)(cyclopentadienyl)hafnium", "formula": "C17H32HfO3", "spin": "singlet", "starts_relaxed": {"by the learned potential": 56, "by DFT, until clearly higher": 2}, "in_PBE0-D3(BJ)": {"bonds_to_the_centre": [{"ligand": "Cp", "count": 1, "binds": "by 5 of its 5 possible donor atoms", "distances_Å": {"Hf–C": [2.533, 2.533, 2.534, 2.537, 2.542]}, "sum_of_those_bonds'_orders": 1.0, "ligand's_intrinsic_charge_e": -0.41}, {"ligand": "OtBu", "count": 3, "distances_Å": {"Hf–O": 1.919}, "bond_order": 1.0, "relaxed_force_constant_N_per_m": 370, "ligand's_intrinsic_charge_e": -0.35}], "angles_degrees": {"Cp–Hf–O": [114, 115], "O–Hf–O": [104]}, "centre's_charge_e": {"intrinsic": 1.46, "Bader": 2.57}, "dipole_moment_D": 0.4, "highest_filled_level_eV": -6.72, "orbital_gap_eV": 6.42, "zero_point_energy_kJ_per_mol": 1207.8, "entropy_at_298_K_J_per_mol_K": 759, "strongest_harmonic_infrared_bands_[cm⁻¹,km/mol]": [[813, 194], [1073, 793], [1232, 850], [1268, 230], [3133, 396]], "atoms_Å": "Hf 0.000 0.000 0.000; C -1.219 -1.880 1.181; C -1.118 -2.271 -0.167; C -1.901 -1.385 -0.940; C -2.500 -0.458 -0.061; C -2.073 -0.755 1.247; H -0.715 -2.342 2.016; H -0.523 -3.086 -0.548; H -2.016 -1.409 -2.014; H -3.147 0.357 -0.346; H -2.342 -0.215 2.142; C 1.281 -1.692 -3.278; C 2.175 -1.307 -2.106; C 3.227 -0.300 -2.553; C 2.841 -2.544 -1.516; O 1.393 -0.707 -1.115; H 1.859 -2.151 -4.083; H 0.781 -0.805 -3.674; H 0.517 -2.403 -2.956; H 3.847 -0.007 -1.704; H 2.743 0.595 -2.948; H 3.871 -0.719 -3.329; H 3.453 -2.264 -0.657; H 3.478 -3.039 -2.252; H 2.084 -3.256 -1.181; C -1.677 2.460 -2.657; C -0.923 2.852 -1.392; C 0.255 3.753 -1.736; C -1.855 3.549 -0.408; O -0.423 1.693 -0.790; H -2.509 1.797 -2.413; H -2.076 3.340 -3.167; H -1.009 1.935 -3.343; H 0.807 4.008 -0.829; H -0.079 4.677 -2.212; H 0.935 3.237 -2.415; H -1.315 3.793 0.508; H -2.257 4.471 -0.831; H -2.690 2.896 -0.150; C 0.497 2.258 3.134; C 1.213 0.930 2.915; C 2.722 1.125 2.977; C 0.767 -0.092 3.953; O 0.888 0.454 1.641; H -0.584 2.118 3.071; H 0.735 2.680 4.112; H 0.794 2.973 2.364; H 3.229 0.178 2.788; H 3.032 1.497 3.956; H 3.038 1.840 2.216; H -0.313 -0.242 3.898; H 1.259 -1.049 3.771; H 1.017 0.239 4.963"}}, {"species": "HfCp(OH)(OtBu)2", "name": "bis(tert-butoxo)(cyclopentadienyl)(hydroxo)hafnium", "formula": "C13H24HfO3", "spin": "singlet", "starts_relaxed": {"by the learned potential": 48, "by DFT, until clearly higher": 2}, "in_PBE0-D3(BJ)": {"bonds_to_the_centre": [{"ligand": "Cp", "count": 1, "binds": "by 5 of its 5 possible donor atoms", "distances_Å": {"Hf–C": [2.509, 2.526, 2.535, 2.538, 2.546]}, "sum_of_those_bonds'_orders": 1.02, "ligand's_intrinsic_charge_e": -0.4}, {"ligand": "OH", "count": 1, "distances_Å": {"Hf–O": 1.95}, "bond_order": 0.97, "relaxed_force_constant_N_per_m": 293, "ligand's_intrinsic_charge_e": -0.41}, {"ligand": "OtBu", "count": 2, "distances_Å": {"Hf–O": 1.914}, "bond_order": 1.01, "relaxed_force_constant_N_per_m": 380, "ligand's_intrinsic_charge_e": -0.35}], "angles_degrees": {"Cp–Hf–O": [113, 115], "O–Hf–O": [104]}, "centre's_charge_e": {"intrinsic": 1.5, "Bader": 2.57}, "dipole_moment_D": 1.13, "highest_filled_level_eV": -6.8, "orbital_gap_eV": 6.49, "zero_point_energy_kJ_per_mol": 912.1, "entropy_at_298_K_J_per_mol_K": 656, "strongest_harmonic_infrared_bands_[cm⁻¹,km/mol]": [[378, 200], [1073, 371], [1230, 375], [1258, 328], [3134, 230]], "atoms_Å": "Hf 0.000 0.000 0.000; C 0.088 1.460 -2.074; C 1.389 1.498 -1.519; C 1.312 2.151 -0.276; C -0.037 2.509 -0.051; C -0.788 2.094 -1.173; H -0.186 1.015 -3.018; H 2.281 1.084 -1.963; H 2.133 2.320 0.403; H -0.423 3.012 0.822; H -1.853 2.208 -1.298; O 0.618 -1.538 -1.027; H 1.013 -1.738 -1.868; C 0.978 -1.218 3.836; C 1.465 -0.075 2.955; C 1.075 1.266 3.564; C 2.973 -0.157 2.763; O 0.850 -0.200 1.703; H 1.437 -1.174 4.827; H -0.105 -1.166 3.952; H 1.229 -2.176 3.378; H 1.409 2.086 2.926; H 1.523 1.395 4.551; H -0.010 1.328 3.667; H 3.318 0.654 2.118; H 3.239 -1.105 2.294; H 3.496 -0.081 3.719; C -3.952 0.724 0.421; C -3.143 -0.489 0.863; C -3.066 -0.549 2.384; C -3.760 -1.767 0.312; O -1.844 -0.376 0.357; H -3.987 0.776 -0.669; H -4.975 0.672 0.796; H -3.494 1.641 0.798; H -2.602 0.360 2.773; H -4.059 -0.647 2.826; H -2.460 -1.402 2.693; H -4.777 -1.905 0.682; H -3.788 -1.730 -0.779; H -3.160 -2.629 0.608"}}, {"species": "Me2C=CH2", "name": "isobutene", "formula": "C4H8", "smiles": "C=C(C)C", "spin": "singlet"}], "run_times": ["search over shapes, conformers and spins, with the learned potential OrbMol-v2, 3 runs (12 to 53 atoms): 18 to 718 s each on 4 vCPUs (AMD EPYC, Intel Xeon).", "PBE0-D3(BJ) relaxations and vibrations, in the DFT code (53 atoms): 906 s on 32 vCPUs (AMD EPYC).", "single points in four functionals, with PBE0's charges and bond orders, in the DFT code, 2 runs (53 atoms): 309 to 435 s each on 32 vCPUs (AMD EPYC).", "PBE0-D3(BJ) relaxations and vibrations, in the DFT code (41 atoms): 1,293 s on 16 vCPUs (AMD EPYC).", "single points in four functionals, with PBE0's charges and bond orders, in the DFT code (41 atoms): 376 s on 16 vCPUs (AMD EPYC).", "PBE0-D3(BJ) relaxations and vibrations, in the DFT code (12 atoms): 16 s on 4 vCPUs (AMD EPYC).", "single points in four functionals, with PBE0's charges and bond orders, in the DFT code (12 atoms): 53 s on 4 vCPUs (AMD EPYC).", "PBE0 single points without and with spin–orbit coupling, in the DFT code, 3 runs (41 to 53 atoms): 49 to 68 s each on 16 vCPUs (AMD EPYC).", "PBE0 single points without and with spin–orbit coupling, in the DFT code (12 atoms): 4 s on 4 vCPUs (AMD EPYC).", "search for the saddle point, with the learned potential OrbMol-v2 (53 atoms): 2,207 s on 4 vCPUs (AMD EPYC).", "PBE0-D3(BJ) saddle search and vibrations, in the DFT code (53 atoms): 900 s on 32 vCPUs (AMD EPYC)."]}